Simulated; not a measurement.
{"formula": "SrNi6P2", "space_group": "Cmmm", "property": "magnetic ground state among collinear orders", "method": {"name": "r²SCAN", "program": "dft", "known_error": "On metals of V to Ni other than oxides and halides in our tests, it told rightly whether a magnet has a net moment or is an antiferromagnet in 82 of 96, made strong magnets' net moments 14% too large on average, and gave moments to 13 of 22 that have no magnetic order. Its competing phases and elements may have used any of our builds. Put on one zero, their energies agreed within 0.13 meV per atom in nine of ten, but about one magnetic run in fifty ended in another state."}, "notes": ["The moments are spins alone, and a site's is that within a sphere whose radius is about 0.4 of its atom's shortest bond.", "A label such as Ni2 counts that element's sites, in the structure's order.", "Moments that are too large can reverse the polarisation's sign, as they do in iron.", "In our tests r²SCAN made most magnetic metals' net moments too large, a few by over half. A weak moment can be several times too large, and even a large one may not be real."], "caution": "Some of these results are doubtful; see the notes after them.", "structure": {"cell": {"a": 5.284, "b": 5.641, "c": 8.478}, "sites": [["Sr", "2a", 0, 0, 0], ["Ni", "2c", 0.5, 0, 0.5], ["Ni", "2d", 0, 0, 0.5], ["Ni", "8m", 0.25, 0.25, 0.3229], ["P", "4l", 0, 0.5, 0.2057]], "relaxed_in": "r²SCAN", "starting_structure": "a calculated one from the Alexandria database"}, "values": {"magnetic_order": "ferromagnetic", "kind_of_order_is_decided_in_this_method": true, "net_moment_μB_per_formula_unit": 1.8, "magnetisation_T": 0.17, "site_moments_μB": {"Ni2": 0.84, "Ni1": 0.22, "Ni3": 0.21}, "spin_polarisation_at_fermi_level_percent": -7, "list_of_orders": [{"order": "parallel spins", "energy_meV_per_magnetic_atom": 0}, {"order": "spins opposed in none of the Ni2–Ni2 pairs at 3.84 Å, none at 5.42 Å and all at 8.56 Å", "energy_meV_per_magnetic_atom": 4.5}, {"order": "spins opposed in half of the Ni2–Ni2 pairs at 3.84 Å, half at 5.42 Å and none at 8.56 Å", "energy_meV_per_magnetic_atom": 4.7}, {"order": "spins opposed in all of the Ni2–Ni2 pairs at 3.84 Å, none at 5.42 Å and none at 8.56 Å", "energy_meV_per_magnetic_atom": 7.6}]}, "ground_state": {"method": "r²SCAN", "program": "dft", "energy_above_hull_meV_per_atom": 91}, "notes_on_the_results": {"notes": ["By their coarse meshes of k-points, the list's energies can be several meV off.", "The polarisation is averaged over about 0.1 eV, and is negative since it favours the minority spin.", "The crystal's relaxation began in space group P4/mmm with 9 atoms in the primitive cell, and didn't keep that symmetry.", "This is the lowest state found from eight collinear starts. The list's distances and energies, per magnetic atom, are from rougher runs with fewer k-points, on the structure to which parallel spins first relaxed. With the full k-points, and relaxed only where that promised a gain, the best other state of short period lies 21 meV per magnetic atom higher. An order that turns over less often, as with two layers up and two down, or unevenly, as with one spin in four, lies closer to parallel spins, at +14.0 meV per magnetic atom with the full k-points, but isn't counted as the best other state. The list leaves out further states, from +10.0 up. The atoms that count as magnetic here are 1/6 of the Ni.", "Parallel spins gain 15.2 meV per magnetic atom by a distortion that changes the crystal's symmetry, to which an opposed order led.", "Another order, which lay 4.5 meV per magnetic atom above parallel spins in the rougher runs, has no final run on this state's structure. So their lead may be smaller."]}}